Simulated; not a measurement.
{"formula": "CH3N5OZn", "space_group": "Pbcm", "property": "band gap", "method": {"name": "HSE06, without phonons or spin–orbit coupling, but for the values that name the coupling", "program": "dft"}, "notes": ["Coordinates of k are in the reciprocal axes of the conventional cell."], "values": {"band_gap_eV": 4.89, "gap_type": "direct", "valence_top_at": "zone-boundary point k = (0.5, 0, 0)", "conduction_bottom_at": "zone-boundary point k = (0.5, 0, 0)", "least_direct_gap_eV": 4.89, "band_gap_with_spin_orbit_eV": 4.89}, "structure": {"cell": {"a": 6.252, "b": 10.347, "c": 6.512}, "sites": [["Zn", "4d", 0.25, 0.2135, 0.25], ["C", "4d", 0.0489, 0.4753, 0.25], ["O", "4c", 0.4008, 0.25, 0], ["N", "4d", 0.0192, 0.3467, 0.25], ["N", "4d", 0.1441, 0.0333, 0.25], ["N", "4d", 0.1959, 0.828, 0.25], ["N", "4d", 0.2372, 0.5357, 0.25], ["N", "4d", 0.2912, 0.9378, 0.25], ["H", "4c", 0.5545, 0.25, 0], ["H", "4d", 0.2415, 0.6337, 0.25], ["H", "4d", 0.3769, 0.4854, 0.25]], "relaxed_in": "r²SCAN+rVV10", "starting_structure": "a measured one from the Crystallography Open Database"}, "ground_state": {"method": "r²SCAN+rVV10", "program": "dft", "energy_above_hull_meV_per_atom": 152, "band_gap_eV": 3.8, "magnetic_order": "none"}, "notes_on_the_results": {"notes": ["Spin–orbit coupling doesn't change the gap in r²SCAN on this structure, and so is taken not to change HSE06's."], "on_the_method": {"known_error": "In our tests on crystals other than halides to which it gave 4 to 6 eV, HSE06 missed 14 measured band gaps by 0.4 eV on average, nearly always too narrow, and 28 edges of absorption by as much, either way."}}, "run_times": {"this_property": ["HSE06 single point with band energies (44 atoms, 18 k-points, bands at 6 k-points): 41 s on 16 vCPUs (AMD EPYC).", "r²SCAN single point (44 atoms, 24 k-points): 15 s on 4 vCPUs (AMD EPYC).", "r²SCAN single point (44 atoms, 90 k-points): 13 s on 16 vCPUs (AMD EPYC).", "r²SCAN single point with band energies, 3 runs (44 atoms, 24 k-points): from 9 s (bands at 19 k-points) to 14 s (bands at 57 k-points) on 16 vCPUs (AMD EPYC), summing to 33 s.", "r²SCAN+SOC single point with band energies (44 atoms, 24 k-points, with a search for the band edges over many further k-points): 27 s on 16 vCPUs (AMD EPYC).", "Together these used 31 vCPU-minutes.", "Of these, the runs added for a study of the band edges with spin–orbit coupling (methods run: r²SCAN, r²SCAN+SOC) used 20 vCPU-minutes.", "A calculation may also rest on runs that weren't added for it."]}}